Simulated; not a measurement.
{"formula": "Na3CrN3", "space_group": "Cmc2_1", "property": "relaxed structure and formation energy", "method": {"name": "r²SCAN", "program": "dft", "known_error": "On compounds other than oxides and halides in our tests, it missed measured formation enthalpies by 0.06 eV per atom and volumes by 1.6% on average. Its competing phases and elements may have used any of our builds. Put on one zero, their energies agreed within 0.13 meV per atom in nine of ten, but about one magnetic run in fifty ended in another state."}, "notes": ["The hull is built from a list of measured and predicted phases of these elements, in the same method. Most of those were relaxed by a learned potential and then loosely by DFT, which in a few left the potential's cell as it was.", "In our tests the cohesive energies of 22 transition metals missed by 0.4 eV per atom on average, and a compound carries its elements' errors in proportion.", "A label such as Na1 counts that element's sites, in the structure's order.", "The formation energy is relative to bcc Na, antiferromagnetic bcc Cr and N₂ molecules.", "Our list of phases has no other structure of this formula, so none was compared."], "values": {"formation_energy_eV_per_atom": -0.462, "energy_above_hull_meV_per_atom": 0, "cohesive_energy_eV_per_atom": 3.47, "band_gap_eV": 0.72, "gap_is_direct": false, "least_direct_gap_eV": 0.9, "density_g_per_cm3": 2.82, "volume_Å3_per_atom": 13.7, "magnetic_order": "none", "dimensions_of_bonding": 3, "is_polar": true, "nearest_neighbours_Å": {"Cr–N": 1.68, "Na–N": 2.38}, "neighbours": {"Na1": "6 N (3 at 2.47 to 2.49 and 3 at 2.88 to 2.95 Å)", "Na2": "5 N at 2.38 to 2.75 Å", "Cr": "4 N (2 at 1.68, 1 at 1.76 and 1 at 1.85 Å) [CrN₄ tetrahedron, uneven bonds]", "N1": "2 Cr at 1.76 and 1.85 Å (160° apart) and 4 Na (2 at 2.45, 1 at 2.47 and 1 at 2.88 Å)", "N2": "1 Cr at 1.68 Å and 6 Na at 2.38 to 2.95 Å"}, "shortest_distances_of_other_pairs_Å": {"Na–Na": 2.93, "Na–Cr": 2.98, "Cr–Cr": 3.56}, "lowest_mixture_of_other_formulas": [{"formula": "Na4Cr2N5", "space_group": "P2_1/c", "share_of_atoms": 0.786, "formation_energy_eV_per_atom": -0.51, "structure_is_from": "our own calculations"}, {"formula": "NaN2", "space_group": "P4/mmm", "share_of_atoms": 0.107, "formation_energy_eV_per_atom": -0.142, "structure_is_from": "OQMD"}, {"formula": "Na", "share_of_atoms": 0.107}], "energy_above_that_mixture_meV_per_atom": -46}, "structure": {"cell": {"a": 10.545, "b": 6.221, "c": 5.848}, "sites": [["Na", "4a", 0, 0.1404, 0], ["Na", "8b", 0.2288, 0.4842, 0.206], ["Cr", "4a", 0, 0.3371, 0.4701], ["N", "4a", 0, 0.4637, 0.7561], ["N", "8b", 0.1318, 0.1881, 0.4428]], "relaxed_in": "r²SCAN", "before_relaxation": {"source": "a guess, made by putting other elements into another crystal's structure, and relaxing or resizing it with learned potentials", "space_group": "Cmc2_1", "cell": {"a": 10.597, "b": 6.19, "c": 5.894}, "sites": [["Na", "4a", 0, 0.1448, 0], ["Na", "8b", 0.2285, 0.4908, 0.2196], ["Cr", "4a", 0, 0.3349, 0.4804], ["N", "4a", 0, 0.4745, 0.7542], ["N", "8b", 0.1322, 0.1846, 0.4603]]}}, "notes_on_the_results": {"notes": ["DFT reaches this structure both by itself and after a learned potential has taken the relaxation's first steps. No distortion of lower symmetry was looked for, except any that an order of spins or orbitals brings, so the crystal may be unstable against one.", "Through its 6 N, Na1 shares a face with 1 Cr, edges with 6 Na and 2 Cr, and corners with 14 Na (Na–N–Na 89 to 176°) and 1 Cr. Through its 5 N, Na2 shares edges with 6 Na and 2 Cr, and corners with 11 Na (Na–N–Na 89 to 159°) and 2 Cr. Through its 4 N, Cr shares a face with 1 Na, edges with 6 Na, and corners with 5 Na and 2 Cr (Cr–N–Cr 160°).", "No lower state came from starting with parallel spins.", "The band gap is indirect, from a point near k = (0, 0.49, 0) to Γ. The least direct gap lies at a point near k = (0, 0.4, 0). Here k is in the reciprocal axes of the conventional cell.", "At its size, the gap in r²SCAN is typically 20 to 40% too narrow, by our tests, and can be under half the real one."]}, "run_times": {"relaxation_and_ground_state": ["The learned potential PET-OMat, first guess at the structure, which DFT may not use (14 atoms): 10 s on 4 vCPUs (AMD EPYC).", "r²SCAN single point, 7 runs (14 atoms): from 8 s (72 k-points, spin-polarised, light settings) to 35 s (256 k-points) on 4 vCPUs, summing to 2.3 min.", "r²SCAN relaxation (14 atoms, 90 k-points, 10 steps): 14 s on 16 vCPUs (AMD EPYC).", "r²SCAN relaxation (14 atoms, 60 k-points, 7 steps): 29 s on 4 vCPUs (Intel Xeon).", "r²SCAN single point with band energies (14 atoms, 120 k-points, bands at 155 k-points): 11 s on 16 vCPUs (AMD EPYC).", "r²SCAN single point with band energies (14 atoms, 120 k-points, bands at 62 k-points): 22 s on 4 vCPUs (Intel Xeon).", "Together these used 20 vCPU-minutes."]}}